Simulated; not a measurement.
{"material": "amorphous SiO₂/largely crystalline HfO₂ with an oxide layer of 75% Lu and 25% Gd", "family": "dipole layers between amorphous silica and largely crystalline hafnia", "design": {"dopant": "Lu", "codopant": "Gd", "share": 25}, "added_cations_1e14_per_cm2": {"Gd": 1.81, "Lu": 5.44}, "method": "Learned potentials made this structure. NEP89 quenched the two films, and PET-MAD relaxed them, and then, with every mass set to 25 u, melted the middle of the stack at 5000 K, held it at 3200 K for 4.5 ps, cooled it to 1400 K in 9 ps and then to 100 K, and relaxed it. r²SCAN in VASP at 420 eV (PAW, Γ point, dipole correction) then relaxed it for up to 12 steps, towards 0.12 eV/Å. Atoms tagged 0 stayed where the potentials put them, and those tagged 2 moved as one body. A threshold shift is the vacuum step of a blank, which is the same stack with a layer of HfO₂, less this stack's. The learned potential is poor for open 4f shells, so it melted Y in place of Gd, and only the DFT relaxation tells the two apart. There Gd is trivalent, with its 4f electrons held in the core, so their levels are left out of the gap. Our DFT code has no PAW file of Eu, Gd or Yb with 4f in the core, so VASP calculated these cells. The undoped ones are our DFT code's.", "check_against_measurements": "This method missed its check: for six elements, differences between mean shifts were 0.32 V off, where 0.25 was allowed and predicting no change gives 0.44. That supports a large change's direction, and not its size. The other quantities are unchecked. Measured with Gd alone, in other stacks: about −0.35 V from a cap of unknown dose, though +0.11 V without the gate's silicon overlayer (Caraveo-Frescas et al., Applied Physics Letters, 2012). No measured shift was compared for Lu.", "limits": "There is no silicon channel, gate metal or fixed charge, and the layer was put at the interface by hand. The potentials have no explicit long-range electrostatics. PET-MAD's energies favour large dipoles more than r²SCAN's do, so it probably exaggerates differences between layers. The slab's free faces can set its gap. The melt's height is fixed by an assumed volume for each oxide, which the added thickness mostly repeats.", "note": "This is one small glass. Its step scatters from glass to glass by 0.6 to 1.2 V, depending on the layer, so only the mean of many is a prediction. A state's shares are of its weight inside VASP's PAW spheres, and another division would give other shares.", "zero_of_the_shifts": "The blank only adds HfO₂ to HfO₂, which should shift nothing, yet its vacuum step lies 0.26 ± 0.05 V from that of the stack with no layer, for an unknown cause. So the zero of these shifts is unsure by about that much, and those from the blank were mostly more negative than the measured ones.", "threshold_shift_of_all_cells_V": {"mean": -0.373, "standard_error": 0.072, "cells": 128, "mean_from_the_stack_with_no_layer": -0.108}, "r2SCAN": {"vacuum_step_hafnia_less_silica_eV": -0.342, "slab_gap_eV": 3.981, "highest_filled_state_shares": {"O": 0.94, "Si": 0.0, "Hf": 0.06, "Gd": 0.0, "Lu": 0.0}, "lowest_empty_state_shares": {"O": 0.31, "Si": 0.08, "Hf": 0.22, "Gd": 0.27, "Lu": 0.12}, "threshold_shift_V": -1.338, "largest_force_left_eV_per_angstrom": 0.862, "dopants": {"Gd": {"effective_coordination_number": 3.73, "oxygen_bond_angstrom": 2.212, "share_of_its_oxygens_on_Si": 0.88, "share_of_its_oxygens_on_Hf": 0.0}, "Lu": {"effective_coordination_number": 4.76, "oxygen_bond_angstrom": 2.169, "share_of_its_oxygens_on_Si": 0.48, "share_of_its_oxygens_on_Hf": 0.57}}, "Si_O_Si_bridges": 41, "oxygens_on_one_Si": 15, "O_O_bonds": 0}, "structure_from_the_learned_potentials": {"cell_angstrom": [10.5, 10.5, 29.0], "elements": "O O Si O O Si O Si Si O O O Si O O O O O O O O O O Si O O O O O Si Si O Si Si O O O O Si O O O O Si Si O Si Si Si O O Si Si O Si O O O Si O O O Si O Si O O Si O O O Si O O Hf O O O Hf O Hf O O O O O O Hf O O Hf O O O O O Hf O Hf O Hf O Hf O Hf Hf O Hf Hf Hf O Hf O O Hf O O Hf O Hf O Hf O O O O O O O O Hf Hf O Hf O O O O Hf O Hf O O O O O Gd Lu O O O Lu O O O Lu O Gd Lu Lu Lu O O O", "tags": "10111001000001111011110001100110010111100010001010000010110100100001101012122121121112211211112112221122221222212121212211221221111211122221121211111111111111111111", "positions_angstrom": [[6.795, 8.533, 11.356], [4.267, 9.809, 8.727], [2.389, 7.383, 10.872], [0.209, 6.935, 15.637], [5.862, 3.337, 13.16], [1.011, 0.326, 6.679], [6.202, 9.382, 6.806], [9.403, 9.686, 12.477], [4.406, 6.244, 7.148], [1.91, 1.123, 5.578], [3.037, 5.492, 7.539], [6.726, 3.792, 5.118], [10.164, 8.204, 6.567], [1.042, 6.591, 10.118], [9.829, 8.141, 12.886], [2.038, 7.296, 12.449], [7.934, 9.783, 13.32], [7.624, 4.59, 7.537], [2.317, 8.915, 10.246], [7.788, 1.917, 14.215], [10.157, 3.398, 13.195], [10.227, 0.564, 12.708], [8.337, 10.475, 7.797], [10.288, 6.881, 9.108], [7.386, 8.302, 8.845], [1.837, 3.702, 9.257], [9.04, 9.597, 10.87], [5.408, 3.419, 7.4], [9.9, 5.67, 8.102], [2.392, 2.616, 10.392], [6.39, 9.52, 12.644], [10.489, 1.35, 7.385], [3.357, 1.663, 6.105], [0.534, 2.03, 12.921], [8.288, 2.269, 6.465], [9.151, 4.331, 10.709], [1.943, 4.833, 15.886], [2.688, 1.074, 9.967], [8.055, 8.399, 10.329], [9.252, 4.658, 5.614], [2.946, 2.609, 7.386], [0.332, 9.541, 5.953], [5.264, 8.74, 13.429], [2.288, 4.052, 7.714], [7.985, 3.82, 6.146], [8.599, 2.178, 9.101], [8.145, 3.174, 10.319], [4.647, 9.438, 7.185], [2.766, 10.136, 9.269], [0.233, 6.815, 5.932], [1.908, 10.267, 7.904], [6.268, 4.406, 8.39], [8.918, 1.454, 7.703], [4.84, 5.424, 5.782], [0.612, 5.546, 16.368], [10.433, 8.205, 8.181], [1.219, 2.478, 11.509], [6.635, 3.934, 9.893], [7.622, 9.087, 7.46], [9.074, 7.083, 10.249], [4.16, 0.255, 6.332], [5.475, 5.844, 8.357], [6.78, 2.015, 12.9], [4.175, 7.852, 6.938], [10.364, 5.351, 6.57], [8.543, 8.26, 6.407], [1.026, 4.237, 6.713], [9.578, 7.571, 14.521], [3.708, 3.27, 10.988], [4.233, 2.712, 5.188], [7.716, 2.279, 11.583], [5.255, 3.833, 5.804], [3.999, 3.165, 16.451], [6.779, 0.725, 23.821], [6.98, 2.55, 19.791], [6.782, 4.224, 23.831], [1.528, 0.723, 23.822], [8.482, 9.827, 18.666], [2.824, 9.465, 23.453], [2.994, 7.125, 18.836], [6.834, 6.093, 19.678], [9.55, 2.473, 22.062], [8.033, 7.738, 20.036], [10.076, 0.861, 16.385], [6.186, 0.726, 20.204], [9.221, 7.725, 23.874], [6.828, 5.971, 21.87], [4.46, 3.91, 18.422], [5.577, 4.124, 20.202], [6.824, 9.474, 21.864], [9.59, 4.191, 18.549], [0.489, 0.949, 20.103], [6.974, 4.777, 15.549], [5.513, 7.642, 20.255], [6.828, 2.481, 21.868], [8.113, 7.74, 15.312], [6.904, 6.603, 16.451], [1.576, 5.969, 21.87], [2.826, 2.468, 23.455], [6.78, 7.726, 23.823], [6.535, 9.288, 19.572], [5.006, 6.711, 15.722], [8.076, 9.471, 23.448], [4.296, 9.467, 22.062], [0.162, 0.722, 22.348], [8.077, 2.471, 23.452], [0.702, 2.684, 18.071], [8.076, 5.972, 23.455], [2.825, 5.966, 23.457], [0.161, 7.722, 22.349], [3.97, 7.719, 23.88], [4.646, 0.958, 17.287], [3.974, 4.217, 23.882], [8.073, 4.401, 19.845], [5.41, 7.719, 22.352], [0.231, 7.495, 20.147], [4.299, 5.969, 22.069], [9.957, 0.71, 18.39], [1.528, 7.718, 23.825], [0.165, 4.222, 22.352], [5.648, 5.529, 18.031], [1.718, 6.097, 19.747], [9.221, 0.719, 23.873], [9.548, 9.473, 22.056], [2.656, 0.623, 16.549], [3.969, 0.714, 23.875], [1.579, 2.478, 21.868], [3.716, 6.56, 10.562], [2.75, 8.441, 15.799], [3.457, 2.0, 18.879], [1.204, 9.685, 16.116], [5.415, 4.221, 22.356], [8.667, 2.282, 18.632], [1.795, 2.545, 19.779], [2.817, 4.389, 19.493], [4.301, 2.471, 22.068], [1.574, 9.47, 21.866], [9.224, 4.22, 23.875], [5.41, 0.719, 22.35], [8.432, 6.14, 18.011], [9.475, 7.89, 18.699], [1.532, 4.221, 23.83], [0.416, 9.268, 17.879], [9.549, 5.972, 22.066], [0.523, 5.868, 18.011], [0.337, 4.234, 20.162], [4.821, 4.914, 11.454], [1.817, 2.612, 16.11], [4.19, 5.537, 13.38], [4.783, 9.824, 18.4], [1.494, 1.826, 14.186], [3.682, 7.499, 14.01], [9.908, 4.365, 16.356], [5.993, 0.613, 12.525], [6.186, 0.395, 16.184], [8.692, 3.962, 14.642], [10.081, 9.201, 14.996], [10.377, 5.463, 12.016], [4.989, 4.413, 14.925], [8.144, 0.094, 15.424], [4.223, 7.956, 17.456], [9.306, 5.946, 13.825], [6.496, 8.009, 17.833], [5.891, 2.481, 18.121]]}, "structure_after_r2SCAN": {"cell_angstrom": [10.5, 10.5, 29.0], "elements": "O O Si O O Si O Si Si O O O Si O O O O O O O O O O Si O O O O O Si Si O Si Si O O O O Si O O O O Si Si O Si Si Si O O Si Si O Si O O O Si O O O Si O Si O O Si O O O Si O O Hf O O O Hf O Hf O O O O O O Hf O O Hf O O O O O Hf O Hf O Hf O Hf O Hf Hf O Hf Hf Hf O Hf O O Hf O O Hf O Hf O Hf O O O O O O O O Hf Hf O Hf O O O O Hf O Hf O O O O O Gd Lu O O O Lu O O O Lu O Gd Lu Lu Lu O O O", "tags": "10111001000001111011110001100110010111100010001010000010110100100001101012122121121112211211112112221122221222212121212211221221111211122221121211111111111111111111", "positions_angstrom": [[6.773, 8.447, 11.339], [4.267, 9.809, 8.727], [2.361, 7.407, 10.835], [0.095, 6.895, 15.473], [5.804, 3.292, 13.1], [1.011, 0.326, 6.679], [6.202, 9.382, 6.806], [9.356, 9.67, 12.424], [4.406, 6.244, 7.148], [1.91, 1.123, 5.578], [3.037, 5.492, 7.539], [6.726, 3.792, 5.118], [10.164, 8.204, 6.567], [1.053, 6.593, 10.083], [9.742, 8.091, 12.756], [1.996, 7.294, 12.407], [7.875, 9.778, 13.244], [7.624, 4.59, 7.537], [2.288, 8.942, 10.237], [7.704, 1.854, 14.138], [10.134, 3.339, 13.199], [10.18, 0.553, 12.608], [8.337, 10.475, 7.797], [10.288, 6.881, 9.108], [7.386, 8.302, 8.845], [1.822, 3.705, 9.24], [8.984, 9.605, 10.815], [5.408, 3.419, 7.4], [9.9, 5.67, 8.102], [2.379, 2.63, 10.378], [6.338, 9.481, 12.578], [10.489, 1.35, 7.385], [3.357, 1.663, 6.105], [0.502, 1.987, 12.851], [8.288, 2.269, 6.465], [9.136, 4.323, 10.701], [1.763, 4.751, 15.575], [2.692, 1.089, 9.966], [8.045, 8.364, 10.322], [9.252, 4.658, 5.614], [2.946, 2.609, 7.386], [0.332, 9.541, 5.953], [5.201, 8.722, 13.365], [2.288, 4.052, 7.714], [7.985, 3.82, 6.146], [8.599, 2.178, 9.101], [8.135, 3.164, 10.31], [4.647, 9.438, 7.185], [2.766, 10.151, 9.269], [0.233, 6.815, 5.932], [1.908, 10.267, 7.904], [6.268, 4.406, 8.39], [8.918, 1.454, 7.703], [4.84, 5.424, 5.782], [0.472, 5.472, 16.147], [10.433, 8.205, 8.181], [1.167, 2.519, 11.452], [6.639, 3.917, 9.875], [7.622, 9.087, 7.46], [9.068, 7.059, 10.226], [4.16, 0.255, 6.332], [5.475, 5.844, 8.357], [6.706, 1.963, 12.825], [4.175, 7.852, 6.938], [10.364, 5.351, 6.57], [8.543, 8.26, 6.407], [1.026, 4.237, 6.713], [9.477, 7.544, 14.379], [3.691, 3.306, 10.958], [4.233, 2.712, 5.188], [7.685, 2.261, 11.552], [5.255, 3.833, 5.804], [3.885, 3.179, 16.279], [6.703, 0.672, 23.568], [6.896, 2.508, 19.553], [6.706, 4.171, 23.578], [1.452, 0.67, 23.568], [8.388, 9.79, 18.388], [2.747, 9.412, 23.199], [2.889, 7.026, 18.606], [6.769, 6.057, 19.462], [9.473, 2.42, 21.809], [7.954, 7.714, 19.793], [10.013, 0.842, 16.195], [6.118, 0.683, 19.95], [9.144, 7.672, 23.62], [6.751, 5.918, 21.616], [4.377, 3.889, 18.241], [5.499, 4.075, 19.978], [6.748, 9.422, 21.611], [9.503, 4.116, 18.333], [0.409, 0.903, 19.878], [6.864, 4.772, 15.367], [5.442, 7.597, 20.003], [6.752, 2.428, 21.614], [8.018, 7.744, 15.162], [6.806, 6.595, 16.29], [1.5, 5.916, 21.616], [2.75, 2.416, 23.202], [6.704, 7.673, 23.569], [6.466, 9.25, 19.34], [4.892, 6.684, 15.582], [7.999, 9.418, 23.194], [4.22, 9.414, 21.809], [0.086, 0.67, 22.094], [8.0, 2.418, 23.198], [0.621, 2.64, 17.852], [8.0, 5.918, 23.201], [2.748, 5.913, 23.204], [0.085, 7.668, 22.095], [3.893, 7.666, 23.626], [4.56, 0.917, 17.134], [3.898, 4.164, 23.628], [7.979, 4.352, 19.586], [5.334, 7.666, 22.098], [0.141, 7.436, 19.899], [4.222, 5.916, 21.815], [9.879, 0.662, 18.186], [1.452, 7.665, 23.571], [0.089, 4.169, 22.099], [5.572, 5.501, 17.835], [1.607, 6.022, 19.515], [9.144, 0.666, 23.62], [9.471, 9.42, 21.803], [2.587, 0.601, 16.396], [3.892, 0.66, 23.622], [1.502, 2.426, 21.615], [3.694, 6.612, 10.498], [2.669, 8.416, 15.679], [3.389, 1.974, 18.681], [1.147, 9.674, 15.934], [5.339, 4.168, 22.102], [8.584, 2.216, 18.429], [1.714, 2.5, 19.554], [2.722, 4.33, 19.291], [4.225, 2.418, 21.815], [1.498, 9.417, 21.612], [9.148, 4.167, 23.622], [5.334, 0.666, 22.096], [8.343, 6.128, 17.788], [9.389, 7.855, 18.47], [1.455, 4.168, 23.577], [0.331, 9.237, 17.668], [9.472, 5.919, 21.812], [0.444, 5.748, 17.791], [0.244, 4.17, 19.938], [4.861, 4.97, 11.346], [1.765, 2.57, 15.938], [4.167, 5.558, 13.258], [4.682, 9.782, 18.213], [1.525, 1.721, 14.05], [3.63, 7.494, 13.942], [9.739, 4.323, 16.165], [5.93, 0.57, 12.4], [6.11, 0.361, 16.039], [8.542, 3.91, 14.478], [10.013, 9.179, 14.823], [10.432, 5.401, 12.014], [4.889, 4.399, 14.794], [8.071, 0.059, 15.333], [4.155, 7.911, 17.32], [9.161, 5.9, 13.702], [6.402, 7.994, 17.61], [5.797, 2.462, 17.904]]}, "run_times": ["melt and quench of 2 cells with the learned potential PET-MAD, 64 runs (164 atoms): 4,223 to 5,994 s each on 4 vCPUs (AMD EPYC).", "r²SCAN relaxation in VASP, 128 runs (164 atoms): 2,207 to 19,687 s each on 16 vCPUs (AMD EPYC, Intel Xeon).", "HSE06 single point in VASP, 4 runs (164 atoms): 1,446 to 2,193 s each on 16 vCPUs (AMD EPYC)."]}